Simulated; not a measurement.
{"formula": "Rb4ThMo4O16", "space_group": "C2/c", "property": "point defect", "of": {"defect": "Rb on Th's site"}, "method": {"name": "HSE06 supercell at one k-point, with the atoms held where r²SCAN left them after a search in PBEsol, and corrected for its size", "program": "VASP 6.6.1, with our DFT code for the band gap and the permittivities, and pydefect 0.10.1 for the correction", "known_error": "This sort of defect wasn't checked systematically, but donors' levels deeper than 0.1 eV were 0.3 eV from measured ones on average, and anion vacancies' 0.5 eV; it binds localised holes less deeply than our study in r²SCAN, by up to 2 eV in the widest gaps."}, "notes": ["Charges from +1 to −3 were calculated, in a supercell of 100 atoms whose images lie 12.8 Å apart. There, at one mean-value k-point, away from Γ, VASP relaxed 18 defect structures with PBEsol, and then, with r²SCAN, the best at each charge that the defect held. A relaxation stops, often at its first step in the second functional, once it is predicted to gain under 4 meV more in the first or 8 meV in the second, and that gain is counted. One that runs out of steps may have up to 50 meV left. The size correction (after Kumagai and Oba) uses a static permittivity of 7.3 to 10.3 by axis.", "VASP then ran HSE06 on six of the defect's structures and on the perfect cell, with the atoms held. Those are the states that were stable in r²SCAN or might become so, and the hybrid hasn't tested any other charge. The valence-band top is the perfect cell's highest level, moved by r²SCAN's step from its k-point to the true top, and the gap of 5.1 eV is HSE06's by our DFT code. These values leave out spin–orbit coupling, which hardly changes the ground state's gap.", "The remaining notes are on the crystal's structure and ground state.", "In a wide-gap oxide of Ti, V, Nb, Ta, Mo or W, the gap in r²SCAN is typically 0 to 15% below the measured edge of absorption, by our tests."], "caution": "Some of these results are doubtful; see the notes after them.", "structure": {"cell": {"a": 26.921, "b": 6.39, "c": 11.408, "beta": 114.05}, "sites": [["Rb", "8f", 0.1106, 0.2483, 0.2058], ["Rb", "8f", 0.2253, 0.2523, 0.6494], ["Th", "4e", 0, 0.7475, 0.25], ["Mo", "8f", 0.0509, 0.2453, 0.474], ["Mo", "8f", 0.1637, 0.2176, 0.9182], ["O", "8f", 0.0027, 0.0535, 0.381], ["O", "8f", 0.0318, 0.362, 0.5919], ["O", "8f", 0.0554, 0.4408, 0.3678], ["O", "8f", 0.0911, 0.1583, 0.8393], ["O", "8f", 0.114, 0.1328, 0.5546], ["O", "8f", 0.1806, 0.4221, 0.8389], ["O", "8f", 0.1834, 0.2852, 0.0804], ["O", "8f", 0.1976, 0.01, 0.4051]], "relaxed_in": "r²SCAN", "starting_structure": "a measured one from the Crystallography Open Database"}, "values": {"stable_charges": null, "transition_levels": null}, "ground_state": {"method": "r²SCAN", "program": "our DFT code", "energy_above_hull_meV_per_atom": 0, "magnetic_order": "none"}, "notes_on_the_results": {"notes": ["Its levels in HSE06 aren't settled, since not every run finished soundly.", "Counting from the valence-band top, the study from r²SCAN's energies, in the same gap, has (+1/0) at 1.47 eV; (0/−1) at 1.52 eV; (−1/−2) unsettled at 1.54 eV; (−2/−3) at 2.28 eV. That study's energy at a charge of −2 isn't plain r²SCAN's, whose self-interaction tends to spread a carrier. The trapped hole's energy is taken from its orbital, as calculated in the same structure without that carrier.", "These further numbers aren't settled. By HSE06's own states, at +1, 0, −1, −2 and −3, (+1/−1) lies 1.58 eV above the valence-band top, the metastable (−2/−3) lies 1.87 eV above the valence-band top and (−1/−3) lies 1.94 eV above the valence-band top."]}, "run_times": {"this_property": ["Our DFT code, r²SCAN single point (50 atoms, 15 k-points): 12 s on 16 vCPUs (AMD EPYC).", "Our DFT code, HSE06 single point with band energies (50 atoms, 9 k-points, bands at 4 k-points): 6.1 min on 32 vCPUs (AMD EPYC).", "Our DFT code, r²SCAN single point with band energies (50 atoms, 36 k-points, bands at 4 k-points): 22 s on 16 vCPUs (AMD EPYC).", "Our DFT code, r²SCAN DFPT Γ-point phonons, permittivity and Born charges with their ground state (50 atoms, 15 k-points, further k-points of its own for the field's response): 4.4 min on 16 vCPUs (AMD EPYC).", "pydefect, finite-size charge corrections, 31 runs: 2 to 3 s each on 4 vCPUs, summing to 83 s.", "Its runs, timed or not, include those on the perfect crystal, and the semilocal search for the defect's structures."]}}